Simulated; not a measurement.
{"step": "Rh(Me-amd)(CO)2* + O* → Rh(CH3NC(CH3)NCH2)(CO)2* + OH*", "abbreviations": {"Me-amd": "N,N'-dimethylacetamidinate, C4H9N2"}, "face": "Rh(111)", "about": "Part of a network of reactions for the thermal atomic layer deposition of Rh on itself. The slab was cut from the crystal at rev-vdW-DF2's lattice (a = 3.811 Å), and is 6.6 Å thick, with its lowest 50% of atoms held. In rev-vdW-DF2's tests of this slab with Cl, CO and an adatom, a finer k-mesh than the energies' moved an energy of adsorption by up to 0.01 eV (0.6%), a wider cell (where the site was the same) by 0.04 eV (2.1%), and more held layers by 0.06 eV (3.0%), where the percentages are of those energies' mean size. The clean slab has no moment in rev-vdW-DF2, but r²SCAN+rVV10 has a magnetic state that is 3 meV an atom lower, which isn't used.", "method": "Plane-wave PAW DFT in our DFT code. rev-vdW-DF2 made the structures and vibrations, from starts that learned potentials proposed, and r²SCAN+rVV10, optB88-vdW and RPBE are single points on those structures. optB88-vdW is close kin to rev-vdW-DF2, so their agreement shows little, and RPBE has no dispersion, so it binds large fragments too weakly. A star marks what is adsorbed. Each fragment is alone in its cell on a clean face, where a film that grows is crowded and rough. Energies are electronic, with no zero-point energy unless they say so. The slab is Rh100, with its lowest 50 atoms held, in a cell of 1.57 nm² by 25 Å, with a dipole correction. Its k-mesh is 2×2 shifted for structures and 3×3 for energies, which are extrapolated from a Gaussian smearing of 0.2 eV. Each energy had a search for lower electronic states. rev-vdW-DF2's also tested for a magnet, and the other methods have spin only where it found one. Wavenumbers are with the slab held still, so by the reduced mass the stretch of a bond to one of its atoms is too low, by up to about half where that atom is much the lighter. Reactants and products are each at their lowest found, and apart, from runs that aren't among those timed here. For a metal complex that any cycle doses, a whole silane, H2, O2, O3 and N2O, that is only among the forms in which it lands from the gas. Atoms count as bonded within 1.22 times the sum of their covalent radii plus 0.1 Å, and hollows of different stacking aren't told apart.", "search": "The learned potential PET-MAD began 18 scans and 40 guesses with the bonds half made, and refined the lowest, which it also tried at 24 other places. Another learned potential climbed from 32 copies of the lowest tops. DFT tried 4 of the lowest paths, and a lower one may exist. Moves between sites and conformers are taken to be faster than the step. One calculator jumped between all these structures, which is the likely cause of any warning on its trajectory's energy.", "known_errors": ["Against 15 barriers of small molecules on Ru, Rh, Ir and NiAl, derived from measurements (three are those of functionals that match molecular beams, one of them RPBE), the mean absolute error was 0.41 eV (46% of the mean size) in rev-vdW-DF2, 0.50 (55%) in r²SCAN+rVV10, 0.35 (39%) in optB88-vdW and 0.16 (18%) in RPBE. On average rev-vdW-DF2 put the 7 from the gas 0.56 eV (77%) too low, the 5 splittings on the surface 0.29 eV (31%) too low and the 3 recombinations 0.28 eV (22%) too high. In rev-vdW-DF2, 29 differences between them of over 0.2 eV (0.87 on average) were 58% off, and 86% had the right sign. So rev-vdW-DF2 missed our pass mark (0.2 eV and 25%, with differences under 50% off and 85% right in sign). RPBE met it. Trends between faces are barely tested. No measured case had a halogen, a precursor or a large ligand, or was on Mo or a silicide.", "In all 26 whole reactions that were checked against tabulated enthalpies (of metal halides, carbonyls and RuO₄), all four methods put the way from the gaseous precursor to the film too far uphill, by a mean 1.6 to 1.9 eV a molecule (47% to 57% of the mean size). Their spread doesn't show this error, and how it's shared among the steps is unknown.", "A random 162 steps were searched again on PET-MAD alone, about three times as hard and from another seed. In rev-vdW-DF2 its top was over 0.1 eV lower (about 14% of a typical barrier) in 24, and that much higher in 11. Only 10 of the lower ones were converged saddles that lead to the products, and those were at most 0.5 eV lower.", "As a test of the program alone, VASP made r²SCAN+rVV10 single points on the same structures for 1099 steps of smaller fragments without spin. Its barriers differed from our DFT code's by a mean 0.004 eV (0.6% of their mean size), and by at most 0.03."], "outcome": "The top is a saddle that was converged on DFT's forces, with a negative curvature along its mode. DFT relaxations from its two sides gave the structures before and after it. Those could stop at 0.05 eV/Å, so either may be a shelf and no true minimum.", "top_above_the_reactants_eV": {"rev-vdW-DF2": 1.25, "r²SCAN+rVV10": 1.44, "optB88-vdW": 1.28, "RPBE": 1.35, "range": "0.19 eV, 14% of their mean size (0.19 eV without RPBE)"}, "reaction_energy_eV": {"r²SCAN+rVV10": -0.09, "optB88-vdW": 0.09, "RPBE": 0.41, "signs": "differ"}, "rates": {"about": "By transition-state theory, at kT/h over the highest in free energy of the top and the two sides, with no tunnelling, diffusion or count of equivalent paths. Where two fragments meet, a constant is per site, and is to be multiplied by both coverages. The adsorbate's atoms vibrate harmonically on a rigid slab, with imaginary modes and those under 50 cm⁻¹ raised to that, which understates the entropy of what is loosely bound.", "°C": [200, 300, 400], "forward": {"rev-vdW-DF2_zero_point_change_to_the_top_eV": -0.15, "rev-vdW-DF2_prefactor_over_the_top_at_300_°C_per_s": "2.5e+12", "log10_rate_constant_per_s": {"rev-vdW-DF2": [0.7, 2.8, 4.2], "r²SCAN+rVV10": [-1.3, 1.1, 2.8], "optB88-vdW": [0.4, 2.5, 4.0], "RPBE": [-0.4, 1.9, 3.5], "range": [2.0, 1.7, 1.4], "range_without_RPBE": [2.0, 1.7, 1.4]}}, "backward": {"rev-vdW-DF2_zero_point_change_to_the_top_eV": -0.08, "rev-vdW-DF2_prefactor_over_the_top_at_300_°C_per_s": "1.5e+13", "log10_rate_constant_per_s": {"rev-vdW-DF2": [0.8, 3.0, 4.5], "r²SCAN+rVV10": [-2.2, 0.5, 2.4], "optB88-vdW": [1.3, 3.4, 4.9], "RPBE": [4.0, 5.6, 6.7], "range": [6.2, 5.1, 4.3], "range_without_RPBE": [3.5, 2.9, 2.5]}}}, "in_rev-vdW-DF2": {"apart": {"Rh(Me-amd)(CO)2*": "Rh to 3 Rh; N to 1 Rh; C to 3 Rh; C to 1 Rh", "O*": "O to 3 Rh", "Rh(CH3NC(CH3)NCH2)(CO)2*": "Rh to 3 Rh; N to 1 Rh (×2); C to 1 Rh (×2); C to 3 Rh", "OH*": "O to 3 Rh"}, "along_the_path": {"before": {"eV_against_the_top_on_the_structures_mesh": -0.98, "parting_C13–H15_Å": 1.1, "forming_H15–O21_Å": 2.31, "bonded": "Rh to 3 Rh; N to 1 Rh (×2); C to 1 Rh (×2); O to 3 Rh"}, "top": {"eV_against_the_top_on_the_structures_mesh": 0.0, "parting_C13–H15_Å": 1.39, "forming_H15–O21_Å": 1.21, "bonded": "Rh to 3 Rh; N to 1 Rh (×2); C to 1 Rh (×2); O to 3 Rh"}, "after": {"eV_against_the_top_on_the_structures_mesh": -0.51, "parting_C13–H15_Å": 2.9, "forming_H15–O21_Å": 0.97, "bonded": "Rh to 3 Rh; N to 1 Rh (×2); C to 1 Rh (×2); O to 3 Rh"}}, "at_the_top": {"bonds_to_the_slab_Å": {"Rh1–Rh(s)": [2.56, 2.64, 2.77], "N6–Rh(s)": [2.08], "C7–Rh(s)": [2.2], "N12–Rh(s)": [1.99], "C19–Rh(s)": [1.97], "O21–Rh(s)": [2.06, 2.09, 2.19]}, "own_bonds_Å": {"Rh1–N6": 2.15, "C2–N6": 1.47, "N6–C7": 1.44, "C7–C8": 1.51, "C7–N12": 1.44, "N12–C13": 1.36, "C13–H15": 1.39, "Rh1–C17": 1.86, "C17–O18": 1.16, "Rh1–C19": 2.01, "C19–O20": 1.18, "H15–O21": 1.21}, "bader_charge_e": -0.92, "bader_charges_e": {"Rh1": 0.42, "C2": 0.3, "N6": -0.91, "C7": 0.57, "C8": 0.02, "N12": -0.99, "C13": 0.31, "C17": 0.93, "O18": -1.11, "C19": 0.83, "O20": -1.09, "O21": -0.87}, "work_function_eV": {"clean": 5.42, "with_it": 4.95}, "d_band_centre_of_the_bonded_atoms_when_clean_eV": -1.77, "largest_move_of_a_slab_atom_Å": 0.18, "wavenumbers_cm-1": "1399i 34 39 51 70 94 111 136 150 173 181 221 249 269 279 288 306 323 346 355 377 379 390 395 414 427 455 487 503 518 564 593 606 732 860 989 1009 1019 1051 1079 1123 1130 1189 1226 1244 1304 1347 1371 1394 1407 1421 1433 1436 1793 1966 2794 2897 2952 2964 3003 3019 3040 3067", "structure_Å": "Rh1 0.00 0.00 2.16; C2 -1.28 2.73 2.82; H3 -1.54 3.73 2.43; H4 -2.15 2.07 2.69; H5 -1.06 2.81 3.90; N6 -0.14 2.15 2.11; C7 1.07 2.93 2.13; C8 1.21 4.01 3.19; H9 0.41 4.75 3.09; H10 1.16 3.58 4.21; H11 2.17 4.52 3.07; N12 2.18 2.03 1.98; C13 3.19 1.95 2.90; H14 2.99 2.35 3.90; H15 4.23 2.67 2.33; H16 3.74 1.00 2.87; C17 0.81 -0.85 3.61; O18 1.35 -1.41 4.46; C19 -1.79 -0.92 2.14; O20 -2.50 -1.26 3.03; O21 4.93 3.06 1.43; Rh(s) -1.75 -0.82 0.17; Rh(s) 1.04 -0.87 0.00; Rh(s) -0.41 1.61 0.11; Rh(s) 1.00 3.86 0.15; Rh(s) 2.33 1.50 0.08; Rh(s) 3.70 3.90 0.02; Rh(s) 5.06 1.52 0.03; Rh(s) 6.42 3.88 0.04"}}, "notes": ["Whatever has over nine atoms other than H is in a wider cell than the rest. Each energy is taken against its own cell's clean slab."], "doubts": ["Some of these results are doubtful; see the notes after them."], "notes_on_the_results": {"doubts": ["Rh(Me-amd)(CO)2* has a ligand that touches its Rh only by another atom than the usual C, which is 2.60 Å away.", "Rh(CH3NC(CH3)NCH2)(CO)2* has a ligand that touches its Rh only by another atom than the usual C, which is 2.82 Å away."]}, "run_times": ["a search for a fragment's poses with the learned potential PET-MAD (120 atoms): 2,304 s on 16 vCPUs (AMD EPYC).", "a search for a step's saddles with the learned potential PET-MAD (121 atoms): 2,967 s on 16 vCPUs (AMD EPYC).", "rev-vdW-DF2 search for a saddle and its ends in our DFT code, with the learned potential PET-MAD choosing the steps, 2 runs (121 atoms): 1,690 to 7,576 s each on 16 vCPUs (AMD EPYC, Intel Xeon).", "rev-vdW-DF2 relaxation of a slab in our DFT code (100 atoms): 59 s on 16 vCPUs (AMD EPYC).", "rev-vdW-DF2 single point on a slab in our DFT code, with a search for lower electronic states, 3 runs (100 to 121 atoms): 37 to 1,167 s each on 16 vCPUs (AMD EPYC).", "r²SCAN+rVV10 single point on a slab in our DFT code, with a search for lower electronic states, 2 runs (100 to 121 atoms): 352 to 526 s each on 16 vCPUs (AMD EPYC).", "optB88-vdW single point on a slab in our DFT code, with a search for lower electronic states, 2 runs (100 to 121 atoms): 75 to 199 s each on 16 vCPUs (AMD EPYC, Intel Xeon).", "RPBE single point on a slab in our DFT code, with a search for lower electronic states, 2 runs (100 to 121 atoms): 57 to 246 s each on 16 vCPUs (AMD EPYC, Intel Xeon).", "searches for saddles and their ends with a learned potential, and not DFT (121 atoms): 20 s on one shared H100.", "rev-vdW-DF2 force constants of an adsorbate by finite differences in our DFT code, 4 runs (121 atoms): 1,719 to 4,610 s each on 16 vCPUs (AMD EPYC, Intel Xeon)."]}